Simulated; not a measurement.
{"formula": "PbZrO3", "space_group": "Cm", "property": "infrared spectrum", "method": {"name": "r²SCAN, from the harmonic vibrations at Γ and the Born charges", "program": "dft", "known_error": "In our tests of r²SCAN on 200 measured infrared and Raman lines of 41 crystals, half of the frequencies were within 1.6% and nine in ten within 7%, soft ones worst, but no intensity was compared with a measurement."}, "notes": ["By symmetry, the optical modes are 15A′ + 12A″, seen in both Raman and infrared spectra.", "Only a few kinds of bond are examined in naming a mode's motion, so it may also stretch others.", "The lines are at their harmonic, transverse frequencies. Stability away from Γ wasn't calculated. Intensities are areas, averaged over directions and for a mole of the formula as it's written. A relative one has the largest as 100. Brackets give the direction of the field that is absorbed. Only the main shares of the kinetic energy are given.", "r²SCAN can greatly overstate the polar distortion of a salt of Pb or Bi, and the frequencies and the static permittivity may then be well off.", "The values leave out spin–orbit coupling.", "The remaining notes are on the crystal's structure and ground state.", "The gap in r²SCAN is typically 20 to 30% too narrow, by our tests.", "With spin–orbit coupling a gap in r²SCAN is usually too narrow, so it needn't be nearer the real one than the gap without."], "caution": "Some of these results are doubtful; see the notes after them.", "structure": {"cell": {"a": 8.39, "b": 8.267, "c": 4.203, "beta": 90.6}, "sites": [["Pb", "2a", 0, 0, 0], ["Pb", "2a", 0.4837, 0, 0.9485], ["Zr", "4b", 0.2133, 0.2505, 0.5209], ["O", "2a", 0.1613, 0, 0.5526], ["O", "2a", 0.7129, 0, 0.5795], ["O", "4b", 0.1873, 0.233, 0.0392], ["O", "4b", 0.4516, 0.2193, 0.5635]], "relaxed_in": "r²SCAN", "starting_structure": "a calculated one from the Materials Project"}, "values": {"infrared_active_lines": 27, "strongest_line_cm-1": 215, "its_intensity_km_per_mol": 1051, "total_intensity_km_per_mol": 6895, "highest_polar_longitudinal_frequency_cm-1": 760, "lines": [{"frequency_cm-1": 6, "symmetry": "A″ (∥ b)", "relative_intensity": 30, "raman_active": true, "kinetic_energy": "Pb 59%, O 30%"}, {"frequency_cm-1": 45, "symmetry": "A′ (⊥ b)", "relative_intensity": 1, "raman_active": true, "kinetic_energy": "Pb 95%"}, {"frequency_cm-1": 57, "symmetry": "A″ (∥ b)", "relative_intensity": 19, "raman_active": true, "kinetic_energy": "Pb 68%, O 21%"}, {"frequency_cm-1": 65, "symmetry": "A′ (⊥ b)", "relative_intensity": 10, "raman_active": true, "kinetic_energy": "Pb 81%"}, {"frequency_cm-1": 98, "symmetry": "A′ (⊥ b)", "relative_intensity": 22, "raman_active": true, "kinetic_energy": "Pb 49%, O 32%, Zr 18%"}, {"frequency_cm-1": 112, "symmetry": "A′ (⊥ b)", "relative_intensity": 12, "raman_active": true, "kinetic_energy": "O 54%, Pb 26%, Zr 20%"}, {"frequency_cm-1": 144, "symmetry": "A″ (∥ b)", "relative_intensity": 0, "raman_active": true, "kinetic_energy": "Zr 96%"}, {"frequency_cm-1": 164, "symmetry": "A′ (⊥ b)", "relative_intensity": 0, "raman_active": true, "kinetic_energy": "O 49%, Zr 32%, Pb 19%"}, {"frequency_cm-1": 176, "symmetry": "A′ (⊥ b)", "relative_intensity": 0, "raman_active": true, "kinetic_energy": "O 88%"}, {"frequency_cm-1": 191, "symmetry": "A″ (∥ b)", "relative_intensity": 34, "raman_active": true, "kinetic_energy": "O 48%, Zr 47%"}, {"frequency_cm-1": 215, "symmetry": "A′ (⊥ b)", "relative_intensity": 100, "raman_active": true, "kinetic_energy": "O 57%, Zr 41%"}, {"frequency_cm-1": 224, "symmetry": "A″ (∥ b)", "relative_intensity": 64, "raman_active": true, "kinetic_energy": "O 58%, Zr 40%"}, {"frequency_cm-1": 227, "symmetry": "A″ (∥ b)", "relative_intensity": 0, "raman_active": true, "kinetic_energy": "O 95%"}, {"frequency_cm-1": 234, "symmetry": "A′ (⊥ b)", "relative_intensity": 23, "raman_active": true, "kinetic_energy": "O 83%, Zr 16%"}, {"frequency_cm-1": 256, "symmetry": "A′ (⊥ b)", "relative_intensity": 95, "raman_active": true, "kinetic_energy": "O 79%, Zr 20%"}, {"frequency_cm-1": 267, "symmetry": "A′ (⊥ b)", "relative_intensity": 2, "raman_active": true, "kinetic_energy": "O 87%"}, {"frequency_cm-1": 280, "symmetry": "A″ (∥ b)", "relative_intensity": 0, "raman_active": true, "kinetic_energy": "O 91%"}, {"frequency_cm-1": 309, "symmetry": "A″ (∥ b)", "relative_intensity": 7, "raman_active": true, "kinetic_energy": "O 53%, Zr 42%"}, {"frequency_cm-1": 315, "symmetry": "A′ (⊥ b)", "relative_intensity": 24, "raman_active": true, "kinetic_energy": "O 81%, Zr 17%"}, {"frequency_cm-1": 330, "symmetry": "A′ (⊥ b)", "relative_intensity": 11, "raman_active": true, "kinetic_energy": "O 52%, Zr 44%"}, {"frequency_cm-1": 418, "symmetry": "A′ (⊥ b)", "relative_intensity": 0, "raman_active": true, "kinetic_energy": "O 99%"}, {"frequency_cm-1": 487, "symmetry": "A″ (∥ b)", "relative_intensity": 4, "raman_active": true, "kinetic_energy": "O 96%", "motion": "stretches Zr–O"}, {"frequency_cm-1": 494, "symmetry": "A′ (⊥ b)", "relative_intensity": 79, "raman_active": true, "kinetic_energy": "O 97%", "motion": "stretches Zr–O"}, {"frequency_cm-1": 510, "symmetry": "A″ (∥ b)", "relative_intensity": 60, "raman_active": true, "kinetic_energy": "O 97%", "motion": "stretches Zr–O"}, {"frequency_cm-1": 534, "symmetry": "A′ (⊥ b)", "relative_intensity": 49, "raman_active": true, "kinetic_energy": "O 98%", "motion": "stretches Zr–O"}, {"frequency_cm-1": 554, "symmetry": "A″ (∥ b)", "relative_intensity": 6, "raman_active": true, "kinetic_energy": "O 95%", "motion": "stretches Zr–O"}, {"frequency_cm-1": 758, "symmetry": "A″ (∥ b)", "relative_intensity": 0, "raman_active": true, "kinetic_energy": "O 99%", "motion": "stretches Zr–O"}]}, "ground_state": {"method": "r²SCAN", "program": "dft", "energy_above_hull_meV_per_atom": 38, "magnetic_order": "none"}, "notes_on_the_results": {"notes": ["The second strongest line, at 256 cm⁻¹, is 95% as strong as the strongest, so a small error could make them change places.", "The Born charges, as means over directions and each element's atoms, are 3.37 for Pb, 5.73 for Zr and −3.03 for O. A line's dipole needn't follow from the mean Born charges, since their principal values run from −4.79 to −1.93 for O.", "The polar mode at 6 cm⁻¹ is so soft that a small error in the forces would move it far.", "The lowest vibration at Γ, at 6 cm⁻¹, is too near zero to tell whether the crystal would distort.", "The stiffness against its softest strain is too small, or too uncertain, to tell whether the structure is mechanically stable.", "The remaining notes are on the crystal's structure and ground state.", "The crystal's relaxation began in space group Pm with 20 atoms in the primitive cell, and ended within 0.03 Å of the higher symmetry of space group Cm."]}, "run_times": {"this_property": ["r²SCAN DFPT Γ-point phonons, permittivity and Born charges with their ground state (10 atoms, 64 k-points, further k-points of its own for the field's response): 25 s on 16 vCPUs (AMD EPYC).", "r²SCAN DFPT Γ-point phonons with their ground state (10 atoms, 216 k-points): 41 s on 16 vCPUs (AMD EPYC).", "Together these used 18 vCPU-minutes."]}}